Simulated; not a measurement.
{"formula": "CsEu2Cl5", "space_group": "I4/mcm", "property": "electric field gradients and quadrupole couplings", "method": {"name": "r²SCAN+rVV10", "program": "dft", "known_error": "In our tests on 74 crystals, none a known magnet or with a U, 83 quadrupole couplings lay typically 10% from the measured ones, but small ones can be far off, and in four salts with nearly degenerate d orbitals Fe's Mössbauer splittings were mostly 1.6 to 3 times too large."}, "notes": ["The gradients are for atoms at rest. Vzz is the tensor's principal value of largest size. A coupling is the size of eQVzz/h, for the isotope's tabulated quadrupole moment Q (Stone, IAEA, INDC(NDS)-0833, 2021). A site's number counts its element's sites in the structure's order.", "Spin–orbit coupling is left out, which can move the gradients at and beside Eu. In our tests it moved some heavy elements' by next to nothing, and Bi's in Bi₂Se₃ by over half.", "We haven't compared a gradient at Eu with measurement, so the known error doesn't cover it.", "The gradients are those of the magnetic state, whose order, uneven filling of the orbitals or slight distortion can give a site a gradient or an asymmetry that the structure's symmetry forbids. Where it makes a site's atoms differ, the largest is given. An NQR line leaves out the hyperfine field of that order, which would split it.", "The remaining notes are on the crystal's structure and ground state.", "r²SCAN can make the volume of a compound of divalent Eu 5% too small.", "r²SCAN puts europium's filled 4f states too high, so the real gap may be much wider than r²SCAN's.", "r²SCAN+rVV10 can choose the wrong magnetic order, or give one to a crystal that really has none."], "caution": "Some of these results are doubtful; see the notes after them.", "values": {"sites": {"Cs": {"Vzz_1e21_V_per_m2": -0.83, "asymmetry": 0.0, "isotope": "133Cs", "quadrupole_coupling_size_MHz": 0.069, "highest_NQR_line_MHz": 0.015}, "Eu": {"Vzz_1e21_V_per_m2": -2.84, "asymmetry": 0.53, "isotope": "151Eu", "quadrupole_coupling_size_MHz": 62.1, "highest_NQR_line_MHz": 17.8}, "Cl1": {"Vzz_1e21_V_per_m2": -4.05, "asymmetry": 0.0, "Vzz_axis": "along c", "isotope": "35Cl", "quadrupole_coupling_size_MHz": 8.0, "highest_NQR_line_MHz": 4.0}, "Cl2": {"Vzz_1e21_V_per_m2": 1.97, "asymmetry": 0.86, "Vzz_axis": "at 85° to its shortest bond (to Eu)", "isotope": "35Cl", "quadrupole_coupling_size_MHz": 3.89, "highest_NQR_line_MHz": 2.17}}}, "structure": {"cell": {"a": 8.03, "c": 14.343}, "sites": [["Cs", "4a", 0, 0, 0.25], ["Eu", "8h", 0.1579, 0.6579, 0], ["Cl", "4c", 0, 0, 0], ["Cl", "16l", 0.146, 0.646, 0.3759]], "relaxed_in": "r²SCAN+rVV10", "starting_structure": "a calculated one, made by putting other elements into a structure from the Materials Project or the Crystallography Open Database and relaxing it with the learned potential PET-OMat"}, "ground_state": {"method": "r²SCAN+rVV10", "program": "dft", "energy_above_hull_meV_per_atom": 0, "magnetic_order": "ferromagnetic", "kind_of_order_is_decided_in_this_method": false}, "notes_on_the_results": {"notes": ["By Löwdin's projections, Cl1's p orbital along the axis of Vzz holds 1.84 electrons, and the two across it 1.79 each on average; Cl2's p orbital along the axis of Vzz holds 1.79 electrons, and the two across it 1.82 each on average. These counts move charge from anions to cations, so they compare only between sites with like neighbours, and to about 0.03 electron. In our tests an imbalance of under 0.2 electron followed the gradient poorly.", "Where the asymmetry is near 1, Vzz's sign and axis say little.", "The remaining notes are on the crystal's structure and ground state.", "The magnetic order is undecided, since the lowest states are too close to rank with confidence."]}, "run_times": {"this_property": ["r²SCAN+rVV10 single point with electric field gradients (16 atoms, 128 k-points, spin-polarised): 58 s on 16 vCPUs (Intel Xeon).", "r²SCAN+rVV10 single point (16 atoms, 128 k-points, spin-polarised): 87 s on 16 vCPUs (Intel Xeon).", "Together these used 39 vCPU-minutes."]}}